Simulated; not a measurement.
{"formula": "TiPd6Ag", "space_group": "P4/mmm", "property": "orbital make-up of the electronic states", "method": {"name": "r²SCAN, with Löwdin's projections of the states", "program": "our DFT code", "known_error": "In our tests on 61 crystals, our DFT code and VASP agreed within 0.05 eV on a centre and 1 point on a share nine times in ten, but another choice of orbitals often changes a share by 10 to 60% of itself, and typically moves a centre by 0.1 eV, or by 0.3 for an early metal's d and 0.7 for a metal's p."}, "notes": ["Our DFT code projects the states on free atoms' orbitals, made orthogonal by Löwdin's method, and our own script averages over energy, so counts and shares are approximate.", "A shell's centre is the mean energy of the middle 80% of its filled states, over all its element's atoms, and its marks are the means around their 10% and 90% points. Its count includes its share of the bonds, so a formally empty shell has one too.", "Energies are from the Fermi level, and states are counted down to −12 eV, or −17 for Ti 3d. A shell may have gaps between its marks, so its centre is a mean and needn't be a level. Weight in a distant band can pull a mark far out, and the centre too.", "Densities of states are of both spins, and are converged to about 5%, except beside narrow peaks and in dips. Those at the Fermi level are averaged over about 0.1 eV, so beside a steep edge they take in its tail.", "The rest of the states lies in shells that aren't named, such as most elements' outer s, or in no orbital, as between the atoms. Most metals' empty p shells aren't projected on, so their neighbours' counts and shares take in part of that weight."], "structure": {"cell": {"a": 3.924, "c": 7.861}, "sites": [["Ti", "1a", 0, 0, 0], ["Pd", "1c", 0.5, 0.5, 0], ["Pd", "1d", 0.5, 0.5, 0.5], ["Pd", "4i", 0, 0.5, 0.2391], ["Ag", "1b", 0, 0, 0.5]], "relaxed_in": "r²SCAN", "starting_structure": "a calculated one from the Alexandria database"}, "values": {"filled_shells": {"Ti 3d": {"electrons_per_atom": 2.6, "centre_eV": -2.52, "lower_mark_eV": -4.7, "upper_mark_eV": -0.4}, "Pd 4d": {"electrons_per_atom": 9.3, "centre_eV": -2.68, "lower_mark_eV": -4.7, "upper_mark_eV": -0.8}, "Ag 4d": {"electrons_per_atom": 9.8, "centre_eV": -4.25, "lower_mark_eV": -5.3, "upper_mark_eV": -2.0}}, "states_at_the_fermi_level_per_eV_per_atom": 0.83, "mean_states_per_eV_per_atom_in_ranges_from_the_fermi_level": {"−1.5 to 0 eV": 1.33, "−0.3 to 0 eV": 1.18, "0 to 0.3 eV": 0.58, "0 to 1.5 eV": 0.55}, "shares_at_the_fermi_level_percent": {"Pd 4d": 70, "Ti 3d": 12, "Ag 4d": 2, "the rest": 16}, "states_at_the_fermi_level_per_eV_per_atom_of_its_element": {"Ti 3d": 0.82, "Pd 4d": 0.77, "Ag 4d": 0.13}}, "ground_state": {"method": "r²SCAN", "program": "our DFT code", "energy_above_hull_meV_per_atom": 18, "magnetic_order": "none"}, "notes_on_the_results": {"notes": ["Within 1.5 eV of the Fermi level the density of states, per eV and atom and averaged over about 0.1 eV, is highest (2.19) at the lower end of that range. Within 1.5 eV of the Fermi level it is lowest (0.18) at +0.80 eV."]}, "run_times": {"this_property": ["Our DFT code, r²SCAN single point with density of states (8 atoms, 405 k-points, 2,601-point k-mesh for the density of states): 16 s on 16 vCPUs (AMD EPYC)."]}}